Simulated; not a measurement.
{"material": "amorphous Zr₇₃Si₂₇", "nominal_atomic_percent": {"Si": 27.0, "Zr": 73.0}, "how_its_cells_were_made": "The learned potential PET-MAD-S 1.6 cooled 6 melts of about 100 atoms (starting temperature 2400 to 2800 K) at 27 to 31 K/ps, with its pressure corrected to DFT's, to 45% of their starting temperature, and then to 300 K in a few ps. VASP, in r²SCAN at one k-point, without spin, then relaxed each glass's atoms and volume at 0 K. So fast a quench leaves more disorder than a real glass has, and the composition may really crystallise or unmix.", "cell": "Number 6 of 6. One cell's values scatter about the glass's.", "atoms_in_the_cell": {"Si": 27, "Zr": 73}, "structure": {"method": "A learned potential's quench, relaxed in r²SCAN by VASP.", "cubic_cell_side_angstrom": 12.719, "positions_angstrom": {"Si": [[9.85, 3.43, 7.09], [12.46, 2.06, 8.91], [7.83, 6.72, 5.29], [6.74, 2.99, 4.7], [8.94, 4.63, 9.09], [4.4, 9.16, 7.3], [3.06, 6.01, 3.41], [11.53, 5.6, 4.29], [0.78, 9.57, 9.72], [1.32, 9.32, 1.15], [3.82, 2.37, 9.42], [10.57, 6.84, 0.57], [3.56, 1.28, 5.28], [9.63, 2.17, 1.02], [5.28, 10.63, 3.42], [8.57, 12.0, 5.44], [3.26, 12.46, 12.7], [7.27, 0.27, 9.37], [1.29, 5.95, 10.43], [0.02, 12.05, 2.17], [5.21, 5.47, 8.55], [2.57, 3.89, 0.64], [9.68, 8.48, 8.24], [10.31, 12.34, 10.9], [0.63, 11.85, 6.28], [8.08, 8.88, 10.06], [6.53, 4.01, 12.1]], "Zr": [[7.82, 1.32, 11.97], [4.14, 6.38, 6.32], [8.44, 8.61, 0.11], [4.42, 2.28, 12.31], [6.66, 8.27, 3.21], [9.27, 4.08, 11.71], [4.83, 3.18, 6.74], [3.3, 11.38, 5.61], [1.88, 0.66, 10.53], [6.51, 2.96, 9.55], [4.05, 5.0, 10.92], [1.1, 6.45, 5.51], [11.53, 1.82, 3.02], [10.97, 11.6, 4.18], [10.52, 4.46, 1.98], [12.43, 3.67, 6.16], [10.21, 12.25, 0.94], [4.85, 5.4, 1.17], [3.02, 9.89, 11.73], [11.01, 0.9, 6.47], [3.82, 8.51, 1.94], [0.17, 7.08, 2.37], [6.35, 10.53, 5.99], [2.24, 4.82, 8.14], [4.01, 2.81, 2.94], [2.52, 3.81, 5.3], [8.98, 11.23, 8.21], [1.57, 3.29, 10.81], [10.11, 6.18, 6.8], [12.45, 7.29, 8.5], [6.9, 7.86, 7.7], [10.74, 9.73, 10.49], [5.71, 10.13, 9.59], [12.5, 4.85, 12.63], [2.87, 11.54, 2.37], [2.35, 6.61, 0.2], [11.58, 10.02, 7.17], [0.28, 11.4, 12.14], [6.97, 6.22, 10.51], [5.97, 0.39, 4.49], [9.54, 7.27, 3.21], [2.8, 11.11, 8.71], [1.92, 1.44, 7.43], [7.89, 5.96, 1.05], [7.94, 11.17, 11.55], [7.05, 3.17, 1.95], [7.77, 1.5, 6.79], [7.3, 4.72, 6.96], [8.83, 1.22, 3.51], [8.08, 10.82, 2.86], [11.22, 9.59, 1.73], [3.76, 8.56, 4.67], [12.69, 7.96, 11.79], [11.63, 8.37, 4.82], [9.15, 4.2, 4.55], [9.93, 6.84, 10.46], [0.93, 4.18, 2.93], [5.3, 7.99, 12.07], [12.3, 12.11, 9.04], [1.31, 1.51, 0.94], [5.85, 5.41, 3.94], [1.7, 9.01, 6.91], [8.97, 9.23, 5.61], [5.02, 12.67, 10.75], [5.0, 0.27, 7.68], [5.81, 0.4, 1.54], [3.23, 7.69, 9.39], [9.63, 1.79, 9.29], [11.58, 1.9, 11.68], [11.68, 4.55, 9.46], [0.96, 10.04, 4.01], [5.49, 10.63, 0.62], [1.13, 0.95, 4.24]]}}, "density": {"method": "The volume that VASP's r²SCAN gave after the learned potential's quench.", "known_error": "Against 31 measured amorphous metals it was 3% high on average, and its root-mean-square error in a change was 9%.", "g_per_cm3": 5.99}, "resistivity": {"method": "Calculated by the Kubo–Greenwood formula, in r²SCAN without spin, by our plane-wave PAW DFT code, at 500 eV on a shifted 3×3×3 mesh. The formula's delta function is broadened to a half-width of 0.1 eV at 1/e of its height. The conductivity is averaged over the axes. The structure is VASP's relaxed one, with no thermal motion, so the temperature enters only by the Fermi function. Spin–orbit coupling, localisation beyond the cell, and a real sample's impurities, voids and surfaces are left out.", "known_error": "It narrowly missed our bar on 93 measured amorphous metals with under 40% of Mn, Fe and Co. It was about 10% low on average, and the root-mean-square error of the logarithm was 26% (32% among films), against 53% for one constant. By a split made afterwards, the 71 that are based on transition metals give 21% against 28%, with 83% of clearly different pairs in the right order, where our bar is 85%. All ten that measure over 300 µΩ cm came out at 0.4 to 0.7 of that. Only one of the 93 held nitrogen, and none was a boride or phosphide of an early transition metal.", "at_300_k_microohm_cm": 176.0, "at_other_broadenings_microohm_cm": {"0.05 eV": 181.0, "0.2 eV": 172.0, "0.4 eV": 172.0}, "notes_on_the_results": {"cautions": ["Among the checked alloys that were calculated at 100 to 200 µΩ cm, one constant did as well as this method (22%), so a small difference from another such alloy may not be real."]}}, "density_of_states": {"method": "Our sums over the same levels, in r²SCAN without spin, by our plane-wave PAW DFT code, each broadened by exp(−x²/s²) with s = 0.15 eV, and counting both spins.", "known_error": "It wasn't checked against measurements. A measured Sommerfeld coefficient is larger than the bare one, by the electrons' coupling to vibrations and spins.", "at_the_fermi_level_per_ev_and_atom": 0.86}, "run_times": ["r²SCAN ground state and Kubo–Greenwood sums in our DFT code (100 atoms): 248 s on 16 vCPUs (AMD EPYC)."]}